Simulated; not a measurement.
{"formula": "RbLuFeS3", "space_group": "P2_1/m", "property": "orbital make-up of the electronic states", "method": {"name": "r²SCAN+rVV10, with Löwdin's projections of the states", "program": "our DFT code", "known_error": "In our tests on 61 crystals, our DFT code and VASP agreed within 0.05 eV on a centre and 1 point on a share nine times in ten, but another choice of orbitals often changes a share by 10 to 60% of itself, and typically moves a centre by 0.1 eV, or by 0.3 for an early metal's d and 0.7 for a metal's p."}, "notes": ["Our DFT code projects the states on free atoms' orbitals, made orthogonal by Löwdin's method, and our own script averages over energy, so counts and shares are approximate.", "A shell's centre is the mean energy of the middle 80% of its filled states, over all its element's atoms, and its marks are the means around their 10% and 90% points. Its count includes its share of the bonds, so a formally empty shell has one too.", "Energies are from the valence-band top, and states are counted down to −12 eV, or −17 for Rb 4p, Lu 5d and S 3p. A shell may have gaps between its marks, so its centre is a mean and needn't be a level. Weight in a distant band can pull a mark far out, and the centre too.", "The shares of the highest filled and the lowest empty state are means over any states that are degenerate with them. Those within 0.3 eV can differ, since a flatter band nearby can outweigh that state.", "The rest of the states lies in shells that aren't named, such as most elements' outer s, or in no orbital, as between the atoms. Most metals' empty p shells aren't projected on, so their neighbours' counts and shares take in part of that weight.", "The d shell of Lu is wide enough to take in part of the neighbours' states, so its weight in the filled states can be too high.", "r²SCAN puts Lu's filled 4f levels too high, so their centre is too shallow.", "These states are calculated without spin–orbit coupling, which would split Lu 4f and Rb 4p.", "The remaining notes are on the crystal's structure and ground state.", "r²SCAN's large moments can open a gap in a chalcogenide or pnictide of Fe, Co or Ni that is really a metal, as FeSe is, though a real gap may also be over twice as wide.", "r²SCAN+rVV10 can choose the wrong magnetic order, or give one to a crystal that really has none.", "r²SCAN puts the magnetic metals Cr, Fe and Co too low in energy beside many of their compounds, so this crystal's energy above the hull may be too high."], "caution": "The crystal's structure or ground state is in some doubt; see the notes after the results.", "values": {"filled_shells": {"Rb 4p": {"electrons_per_atom": 6.0, "centre_eV": -11.44, "lower_mark_eV": -11.8, "upper_mark_eV": -11.3}, "Lu 5d": {"electrons_per_atom": 1.9, "centre_eV": null, "lower_mark_eV": null, "upper_mark_eV": -2.3}, "Lu 4f": {"electrons_per_atom": 14.0, "centre_eV": -4.82, "lower_mark_eV": -4.9, "upper_mark_eV": -4.7}, "Fe 3d": {"electrons_per_atom": 6.4, "centre_eV": -3.6, "lower_mark_eV": -5.6, "upper_mark_eV": -1.0}, "S 3p": {"electrons_per_atom": 4.9, "centre_eV": -3.37, "lower_mark_eV": -5.3, "upper_mark_eV": -1.8}}, "shares_within_0.3_eV_of_the_valence_band_top_percent": {"Fe 3d": 76, "S 3p": 14, "Lu 5d": 4, "the rest": 6}, "shares_within_0.3_eV_of_the_conduction_band_bottom_percent": {"Fe 3d": 72, "S 3p": 14, "Lu 5d": 5, "the rest": 8}, "shares_of_the_highest_filled_state_percent": {"Fe 3d": 77, "S 3p": 15, "Lu 5d": 2, "the rest": 6}, "shares_of_the_lowest_empty_state_percent": {"Fe 3d": 79, "S 3p": 11, "Lu 5d": 4, "the rest": 6}}, "structure": {"cell": {"a": 8.944, "b": 3.865, "c": 9.292, "beta": 109.95}, "sites": [["Rb", "2e", 0.2091, 0.25, 0.2358], ["Lu", "2e", 0.6651, 0.25, 0.1425], ["Fe", "2e", 0.0739, 0.25, 0.5937], ["S", "2e", 0.123, 0.25, 0.8517], ["S", "2e", 0.5323, 0.25, 0.8428], ["S", "2e", 0.8027, 0.25, 0.4602]], "relaxed_in": "r²SCAN+rVV10", "starting_structure": "a calculated one from the Open Quantum Materials Database"}, "ground_state": {"method": "r²SCAN+rVV10", "program": "our DFT code", "energy_above_hull_meV_per_atom": 19, "magnetic_order": "antiferromagnetic"}, "notes_on_the_results": {"notes": ["Part of Lu 5d lies far down, among the s bands, which pull its lower mark down to −13.0 eV, and can pull its centre too, which comes out at −4.86 eV, so neither is given as a value.", "The highest energy at which Rb 4p holds most of the states is −11.22 eV, and the next band begins 5.05 eV above that.", "The remaining notes are on the crystal's structure and ground state.", "In its magnetic order, a distortion strains the crystal by up to 0.6% and shifts atoms by up to 0.08 Å, which is averaged out in the structure that is given."]}, "run_times": {"this_property": ["Our DFT code, r²SCAN+rVV10 single point with density of states (48 atoms, 3×3×3 k-mesh, 180-point k-mesh for the density of states, spin-polarised): 23 min on 16 vCPUs (Intel Xeon)."]}}